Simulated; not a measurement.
{"formula": "Ge2VO6", "space_group": "C2/c", "property": "infrared spectrum", "method": {"name": "r²SCAN+U (U = 1 eV on V), from the harmonic vibrations at Γ and the Born charges, with those charges from Berry phases, and with the electronic permittivity in HSE06", "program": "dft", "known_error": "In our tests of r²SCAN on 200 measured infrared and Raman lines of 41 crystals, half of the frequencies were within 1.6% and nine in ten within 7%, soft ones worst, but no intensity was compared with a measurement; none of those tests was on a magnet."}, "notes": ["In our tests HSE06's electronic permittivity was 5% below the measured one in MnO, and 7 to 25% below PBEsol+U's in four oxides.", "By symmetry, the optical modes are 13Ag + 14Bg, seen in Raman spectra alone; and 12Au + 12Bu, seen in infrared spectra alone.", "Only a few kinds of bond are examined in naming a mode's motion, so it may also stretch others.", "The lines are at their harmonic, transverse frequencies. Stability away from Γ wasn't calculated. Intensities are areas, averaged over directions and for a mole of the formula as it's written. A relative one has the largest as 100, and is null where symmetry forbids the line. Brackets give the direction of the field that is absorbed. Only the main shares of the kinetic energy are given.", "The remaining notes are on the crystal's structure and ground state.", "r²SCAN+U can choose the wrong magnetic order, or give one to a crystal that really has none.", "A U can give moments to a compound with one d electron that really has none, as it does the metal SrVO₃, and VO₂, whose ions really pair."], "caution": "The crystal's structure or ground state is in some doubt; see the notes after the results.", "values": {"infrared_active_lines": 24, "strongest_line_cm-1": 662, "its_intensity_km_per_mol": 1858, "total_intensity_km_per_mol": 9211, "highest_polar_longitudinal_frequency_cm-1": 1002, "lines": [{"frequency_cm-1": 74, "symmetry": "Bu (⊥ b)", "relative_intensity": 1, "raman_active": false, "kinetic_energy": "O 90%"}, {"frequency_cm-1": 85, "symmetry": "Bg", "relative_intensity": null, "raman_active": true, "kinetic_energy": "Ge 62%, O 37%"}, {"frequency_cm-1": 99, "symmetry": "Ag", "relative_intensity": null, "raman_active": true, "kinetic_energy": "Ge 60%, O 40%"}, {"frequency_cm-1": 109, "symmetry": "Bu (⊥ b)", "relative_intensity": 19, "raman_active": false, "kinetic_energy": "V 55%, Ge 30%"}, {"frequency_cm-1": 131, "symmetry": "Ag", "relative_intensity": null, "raman_active": true, "kinetic_energy": "O 75%, Ge 25%"}, {"frequency_cm-1": 133, "symmetry": "Bg", "relative_intensity": null, "raman_active": true, "kinetic_energy": "Ge 49%, O 38%"}, {"frequency_cm-1": 165, "symmetry": "Au (∥ b)", "relative_intensity": 0, "raman_active": false, "kinetic_energy": "Ge 53%, O 26%, V 21%"}, {"frequency_cm-1": 165, "symmetry": "Ag", "relative_intensity": null, "raman_active": true, "kinetic_energy": "Ge 59%, O 40%"}, {"frequency_cm-1": 182, "symmetry": "Bg", "relative_intensity": null, "raman_active": true, "kinetic_energy": "V 50%, O 41%"}, {"frequency_cm-1": 193, "symmetry": "Au (∥ b)", "relative_intensity": 3, "raman_active": false, "kinetic_energy": "O 88%"}, {"frequency_cm-1": 196, "symmetry": "Ag", "relative_intensity": null, "raman_active": true, "kinetic_energy": "Ge 50%, V 36%"}, {"frequency_cm-1": 199, "symmetry": "Bu (⊥ b)", "relative_intensity": 7, "raman_active": false, "kinetic_energy": "O 49%, Ge 36%, V 15%"}, {"frequency_cm-1": 217, "symmetry": "Bu (⊥ b)", "relative_intensity": 15, "raman_active": false, "kinetic_energy": "O 73%, Ge 21%"}, {"frequency_cm-1": 225, "symmetry": "Bg", "relative_intensity": null, "raman_active": true, "kinetic_energy": "O 58%, Ge 35%"}, {"frequency_cm-1": 242, "symmetry": "Bg", "relative_intensity": null, "raman_active": true, "kinetic_energy": "O 74%"}, {"frequency_cm-1": 243, "symmetry": "Au (∥ b)", "relative_intensity": 0, "raman_active": false, "kinetic_energy": "O 80%, Ge 18%"}, {"frequency_cm-1": 249, "symmetry": "Bg", "relative_intensity": null, "raman_active": true, "kinetic_energy": "O 84%"}, {"frequency_cm-1": 252, "symmetry": "Bu (⊥ b)", "relative_intensity": 11, "raman_active": false, "kinetic_energy": "O 85%"}, {"frequency_cm-1": 265, "symmetry": "Au (∥ b)", "relative_intensity": 0, "raman_active": false, "kinetic_energy": "O 50%, Ge 48%"}, {"frequency_cm-1": 297, "symmetry": "Ag", "relative_intensity": null, "raman_active": true, "kinetic_energy": "O 87%"}, {"frequency_cm-1": 309, "symmetry": "Au (∥ b)", "relative_intensity": 14, "raman_active": false, "kinetic_energy": "O 67%, Ge 30%"}, {"frequency_cm-1": 312, "symmetry": "Ag", "relative_intensity": null, "raman_active": true, "kinetic_energy": "O 80%"}, {"frequency_cm-1": 317, "symmetry": "Bg", "relative_intensity": null, "raman_active": true, "kinetic_energy": "O 59%, V 32%"}, {"frequency_cm-1": 319, "symmetry": "Bu (⊥ b)", "relative_intensity": 28, "raman_active": false, "kinetic_energy": "O 76%"}, {"frequency_cm-1": 343, "symmetry": "Ag", "relative_intensity": null, "raman_active": true, "kinetic_energy": "O 81%"}, {"frequency_cm-1": 369, "symmetry": "Bg", "relative_intensity": null, "raman_active": true, "kinetic_energy": "V 38%, O 36%, Ge 26%"}, {"frequency_cm-1": 398, "symmetry": "Au (∥ b)", "relative_intensity": 1, "raman_active": false, "kinetic_energy": "O 91%"}, {"frequency_cm-1": 411, "symmetry": "Au (∥ b)", "relative_intensity": 16, "raman_active": false, "kinetic_energy": "V 50%, O 38%", "motion": "stretches V–O"}, {"frequency_cm-1": 423, "symmetry": "Ag", "relative_intensity": null, "raman_active": true, "kinetic_energy": "O 44%, V 29%, Ge 26%"}, {"frequency_cm-1": 433, "symmetry": "Bu (⊥ b)", "relative_intensity": 28, "raman_active": false, "kinetic_energy": "O 64%, V 29%", "motion": "stretches V–O"}, {"frequency_cm-1": 464, "symmetry": "Bg", "relative_intensity": null, "raman_active": true, "kinetic_energy": "O 72%, V 15%", "motion": "stretches V–O"}, {"frequency_cm-1": 492, "symmetry": "Bu (⊥ b)", "relative_intensity": 40, "raman_active": false, "kinetic_energy": "O 63%, Ge 33%"}, {"frequency_cm-1": 509, "symmetry": "Ag", "relative_intensity": null, "raman_active": true, "kinetic_energy": "O 89%", "motion": "stretches V–O"}, {"frequency_cm-1": 523, "symmetry": "Au (∥ b)", "relative_intensity": 46, "raman_active": false, "kinetic_energy": "O 92%", "motion": "stretches V–O"}, {"frequency_cm-1": 524, "symmetry": "Bg", "relative_intensity": null, "raman_active": true, "kinetic_energy": "O 73%, V 17%"}, {"frequency_cm-1": 550, "symmetry": "Bu (⊥ b)", "relative_intensity": 9, "raman_active": false, "kinetic_energy": "O 49%, V 30%, Ge 21%", "motion": "stretches V–O"}, {"frequency_cm-1": 553, "symmetry": "Bg", "relative_intensity": null, "raman_active": true, "kinetic_energy": "O 53%, Ge 47%"}, {"frequency_cm-1": 553, "symmetry": "Ag", "relative_intensity": null, "raman_active": true, "kinetic_energy": "O 76%, Ge 24%"}, {"frequency_cm-1": 557, "symmetry": "Au (∥ b)", "relative_intensity": 1, "raman_active": false, "kinetic_energy": "O 57%, Ge 43%", "motion": "stretches Ge–O"}, {"frequency_cm-1": 662, "symmetry": "Bu (⊥ b)", "relative_intensity": 100, "raman_active": false, "kinetic_energy": "O 88%", "motion": "stretches Ge–O and V–O"}, {"frequency_cm-1": 672, "symmetry": "Au (∥ b)", "relative_intensity": 3, "raman_active": false, "kinetic_energy": "O 89%", "motion": "stretches Ge–O"}, {"frequency_cm-1": 726, "symmetry": "Bg", "relative_intensity": null, "raman_active": true, "kinetic_energy": "O 89%", "motion": "stretches Ge–O"}, {"frequency_cm-1": 747, "symmetry": "Ag", "relative_intensity": null, "raman_active": true, "kinetic_energy": "O 92%", "motion": "stretches Ge–O"}, {"frequency_cm-1": 780, "symmetry": "Bg", "relative_intensity": null, "raman_active": true, "kinetic_energy": "O 92%", "motion": "stretches Ge–O and V–O"}, {"frequency_cm-1": 805, "symmetry": "Bu (⊥ b)", "relative_intensity": 26, "raman_active": false, "kinetic_energy": "O 94%", "motion": "stretches Ge–O"}, {"frequency_cm-1": 826, "symmetry": "Au (∥ b)", "relative_intensity": 72, "raman_active": false, "kinetic_energy": "O 93%", "motion": "stretches Ge–O and V–O"}, {"frequency_cm-1": 883, "symmetry": "Ag", "relative_intensity": null, "raman_active": true, "kinetic_energy": "O 91%", "motion": "stretches Ge–O"}, {"frequency_cm-1": 889, "symmetry": "Bu (⊥ b)", "relative_intensity": 47, "raman_active": false, "kinetic_energy": "O 88%", "motion": "stretches Ge–O"}, {"frequency_cm-1": 902, "symmetry": "Ag", "relative_intensity": null, "raman_active": true, "kinetic_energy": "O 90%", "motion": "stretches Ge–O"}, {"frequency_cm-1": 978, "symmetry": "Au (∥ b)", "relative_intensity": 5, "raman_active": false, "kinetic_energy": "O 96%", "motion": "stretches Ge–O"}, {"frequency_cm-1": 983, "symmetry": "Bg", "relative_intensity": null, "raman_active": true, "kinetic_energy": "O 95%", "motion": "stretches Ge–O"}]}, "structure": {"cell": {"a": 9.955, "b": 8.81, "c": 5.516, "beta": 110.53}, "sites": [["Ge", "8f", 0.2036, 0.088, 0.2658], ["V", "4e", 0, 0.3989, 0.25], ["O", "8f", 0.1067, 0.4307, 0.6153], ["O", "8f", 0.1327, 0.0221, 0.9511], ["O", "8f", 0.1455, 0.2762, 0.2422]], "relaxed_in": "r²SCAN+U (U = 1 eV on V)", "starting_structure": "a calculated one from the Alexandria database"}, "ground_state": {"method": "r²SCAN+U", "program": "dft", "energy_above_hull_meV_per_atom": 97, "magnetic_order": "ferromagnetic"}, "notes_on_the_results": {"notes": ["The Born charges, as means over directions and each element's atoms, are 3.87 for Ge, 4.98 for V and −2.12 for O. A line's dipole needn't follow from the mean Born charges, since their principal values run from 3.11 to 4.72 for Ge and from −4.62 to −0.99 for O.", "The remaining notes are on the crystal's structure and ground state.", "The crystal lies 97 meV per atom above another structure of this formula, one from our own calculations in space group P4_2/mnm."]}, "run_times": {"this_property": ["r²SCAN+U finite-difference Γ-point phonons with their ground state (18 atoms, 120 k-points, spin-polarised): 17 min on 16 vCPUs (AMD EPYC).", "r²SCAN+U single point with Berry-phase polarisation, 28 runs (18 atoms, 252 k-points, spin-polarised): 1.9 to 4.4 min each on 16 vCPUs (AMD EPYC), summing to 97 min.", "HSE06 single point (18 atoms, 36 k-points, spin-polarised): 3.8 min on 16 vCPUs (AMD EPYC).", "HSE06 DFPT permittivity and Born charges with their ground state (18 atoms, 36 k-points, spin-polarised): 22 min on 32 vCPUs (AMD EPYC).", "Together these used 43 vCPU-hours."]}}